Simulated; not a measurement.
{"formula": "Mg2AsN3", "space_group": "Cmc2_1", "property": "point defect", "of": {"defect": "interstitial H"}, "method": {"name": "DD-RSH-CAM supercell at one k-point, with the atoms held where r²SCAN left them after a search in PBEsol, and corrected for its size", "program": "VASP 6.6.1, with our DFT code for the band gap and the permittivities, and pydefect 0.10.1 for the correction", "known_error": "Hydrogen's levels were 0.13 eV from measured ones on average in eight semiconductors, though in wide gaps it came out deep where a shallow state is also seen."}, "notes": ["Charges from +1 to −1 were calculated, in a supercell of 72 atoms whose images lie 9.9 Å apart. There, at one mean-value k-point, away from Γ, VASP relaxed twelve defect structures with PBEsol, and then, with r²SCAN, the best at each charge that the defect held. A relaxation stops, often at its first step in the second functional, once it is predicted to gain under 4 meV more in the first or 8 meV in the second, and that gain is counted. One that runs out of steps may have up to 50 meV left. The size correction (after Kumagai and Oba) uses a static permittivity of 7.6 to 10.5 by axis.", "VASP then ran DD-RSH-CAM on four of the defect's structures and on the perfect cell, with the atoms held. Those are the states that were stable in r²SCAN or might become so, and the hybrid hasn't tested any other charge. The valence-band top is the perfect cell's highest level, moved by r²SCAN's step from its k-point to the true top, and the gap of 5.0 eV is DD-RSH-CAM's by our DFT code. DD-RSH-CAM's share of exact exchange falls from 100% at short range to 23% at long range, which is the inverse of the crystal's electronic permittivity, and is half way between at 0.4 Å.", "Only its likeliest places were calculated, so a lower one may have been missed. Only the nearest neighbours are listed, so longer bonds may be left out.", "The remaining notes are on the crystal's structure and ground state.", "The gap in r²SCAN is typically 20 to 30% too narrow, by our tests."], "structure": {"cell": {"a": 9.93, "b": 5.745, "c": 5.036}, "sites": [["Mg", "8b", 0.1661, 0.163, 0], ["As", "4a", 0, 0.3334, 0.5005], ["N", "4a", 0, 0.3675, 0.8674], ["N", "8b", 0.1494, 0.1884, 0.4138]], "relaxed_in": "r²SCAN", "starting_structure": "a calculated one, made by putting other elements into a structure from the Materials Project or the Crystallography Open Database and relaxing it with the learned potential PET-OMat"}, "values": {"host_band_gap_eV": 4.95, "stable_charges": [1, -1], "transition_levels": [{"charges": "+1/-1", "above_valence_band_eV": 3.89, "below_conduction_band_eV": 1.06}]}, "ground_state": {"method": "r²SCAN", "program": "our DFT code", "energy_above_hull_meV_per_atom": 0, "magnetic_order": "none"}, "notes_on_the_results": {"notes": ["As the Fermi level rises through the gap, the defect's charge goes from +1 to −1. (+1/−1) lies 3.89 eV above the valence-band top and 1.06 eV below the conduction-band bottom. It takes more than one electron at once (negative U), and there the charge 0 lies 0.97 eV higher.", "Counting from the valence-band top, the study from r²SCAN's energies, in HSE06's gap of 4.1 eV, has (+1/−1) at 3.14 eV. That puts (+1/−1) 0.96 eV below HSE06's conduction-band bottom.", "At a charge of +1, it has 1 N at 1.04 Å. At a charge of −1, it has 1 As at 1.66 Å and 2 Mg at 2.09 Å."]}, "run_times": {"this_property": ["Our DFT code, r²SCAN DFPT permittivity and Born charges with their ground state (12 atoms, 72 k-points, further k-points of its own for the field's response): 10 s on 16 vCPUs (AMD EPYC).", "Our DFT code, RPA@r²SCAN dielectric matrix at one q-point with its ground state (12 atoms, 4 k-points, 1,289 empty bands, 150 eV screening cutoff): 35 s on 16 vCPUs (Intel Xeon).", "Our DFT code, DD-RSH-CAM single point (12 atoms, 36 k-points): 19 s on 16 vCPUs (AMD EPYC).", "Our DFT code, DD-RSH-CAM's screened stand-in single point with band energies (12 atoms, 36 k-points, bands at 3 k-points): 42 s on 16 vCPUs (Intel Xeon).", "Our DFT code, r²SCAN single point (12 atoms, 72 k-points): 6 s on 4 vCPUs (Intel Xeon 6975P-C).", "Our DFT code, HSE06 single point with band energies (12 atoms, 36 k-points, bands at 3 k-points): 38 s on 16 vCPUs (Intel Xeon).", "Our DFT code, r²SCAN single point with band energies (12 atoms, 126 k-points, bands at 4 k-points): 8 s on 4 vCPUs (AMD EPYC 9R14).", "Our DFT code, r²SCAN DFPT Γ-point phonons, permittivity and Born charges with their ground state (12 atoms, 72 k-points, further k-points of its own for the field's response): 28 s on 16 vCPUs (AMD EPYC).", "pydefect, finite-size charge corrections, 18 runs: 1 to 3 s each on 4 vCPUs, summing to 36 s.", "Its runs, timed or not, include those on the perfect crystal, and the semilocal search for the defect's structures."]}}